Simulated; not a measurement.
{"formula": "SrCaZn2Si2", "space_group": "P-3m1", "property": "Bader charges", "method": {"name": "r²SCAN, with Bader's analysis of the density", "program": "our DFT code", "known_error": "In our tests on over 100 crystals, our DFT code's and VASP's mean charges of an element differed by 0.01 e in the median, and by about 0.3 e at most, in perchlorates, where our DFT code's match a calculation with all the electrons."}, "notes": ["A Bader charge is not an oxidation state: in a salt it's usually smaller, and in an alloy it also counts how the atoms share the space.", "Our own script averages the atoms' charges, and gives any maximum of the density on a bond between two like atoms of a non-metal or metalloid to those atoms.", "Electrons between the atoms, as in an electride, count as an atom's unless the density has a maximum there."], "values": {"mean_charges_e": {"Sr": 1.39, "Ca": 1.42, "Zn": -0.22, "Si": -1.18}, "mean_basin_volumes_Å3": {"Sr": 19.8, "Ca": 14.2, "Zn": 20.2, "Si": 30.0}}, "structure": {"cell": {"a": 4.235, "c": 8.647}, "sites": [["Sr", "1a", 0, 0, 0], ["Ca", "1b", 0, 0, 0.5], ["Zn", "2d", "1/3", "2/3", 0.2663], ["Si", "2d", "1/3", "2/3", 0.7383]], "relaxed_in": "r²SCAN", "starting_structure": "a calculated one from the Open Quantum Materials Database"}, "ground_state": {"method": "r²SCAN", "program": "our DFT code", "energy_above_hull_meV_per_atom": 0, "magnetic_order": "none"}, "run_times": {"this_property": ["Our DFT code, r²SCAN single point with Bader charges (6 atoms, 882 k-points): 12 s on 4 vCPUs (AMD EPYC)."]}}